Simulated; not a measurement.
{"material": "amorphous Si₆₄Ge₃₆ oxide", "family": "silicate glasses and oxynitrides", "design": {"base": "Si", "second": "Ge", "second_percent": 36, "third": null, "third_percent": 0, "fourth": null, "fourth_percent": 0, "nitrogen": 0}, "nominal_atomic_percent": {"Ge": 12.0, "O": 66.67, "Si": 21.33}, "method": "One cell of this glass, which learned potentials quenched from the melt and DFT then relaxed. One cell's values scatter about the glass's. Springs kept the hot anions from pairing. So fast a quench leaves more disorder than a real glass has, and the composition may really crystallise or unmix. VASP then calculated the cells in r²SCAN+rVV10 at one k-point, without spin. A cell counts as relaxed if no force is over 0.15 eV/Å. A learned potential proposes how the ions follow a strain or a field, and directions in which it slides are pinned. That can leave one cell's modulus a fifth too high. The moduli are Voigt's averages, an upper bound. Neighbours are counted within 1.32 times the cation's usual distance to its three nearest anions, and their means are over the cations. The mean bond length averages each kind of bond's median. The formation energy is from the elements' crystals and molecules, whose runs had their own cutoff and k-meshes, with no correction. The electrons' responses are plain r²SCAN's. The spectrum is of independent electrons on a finer mesh, with the empty bands raised by HSE06's shift. Tauc's line is fitted where α is 30,000 to 200,000 per cm, and no gap is given where it ends well below the cells' lowest transitions. The index is at 633 nm, from ε∞ in a finite field, with that spectrum's dispersion.", "check_against_measurements": {"summary": "Against measurements on dense films and bulk glasses of oxides and oxynitrides, this method's mean error, and its root-mean-square error in a change, were: density 1% low and 5% (45 cases); Young's modulus 18% low and 21% (29 cases); index 1% high and 3% (34 cases); dielectric constant κ 3% low and 37% (76 cases); Tauc gap 13% low and 23% (31 cases, and 1 with no value). Over amorphous materials of all sorts, they were 1% high and 2% for 50 bond lengths, and 1% high and 13% for 53 coordination numbers. No formation energy or thermal conductivity was compared.", "properties": {"density": {"bar": "met", "least_change_taken_as_resolved": "12%"}, "Young's modulus": {"bar": "missed, with an error in a change of 21% (23% among films), against a bar of 11% and 64% for predicting no change", "least_change_taken_as_resolved": "26%"}, "refractive index": {"bar": "missed, with an error in a change of 4.1% among films, against a bar of 3.5% and 19% for predicting no change", "least_change_taken_as_resolved": "7%"}, "dielectric constant κ": {"bar": "missed, with an error in a change of 37% (45% among films), against a bar of 15% and 90% for predicting no change", "least_change_taken_as_resolved": "45%"}, "Tauc gap": {"bar": "missed, with an error in a change of 23%, against a bar of 9% and 39% for predicting no change", "least_change_taken_as_resolved": "26%"}, "mean bond length": {"bar": "missed, with an error in a change of 2.7% among films, against a bar of 2% and 22% for predicting no change", "least_change_taken_as_resolved": "4%"}, "mean coordination number": {"bar": "missed, with an error in a change of 13% (15% among films), against a bar of 10% and 69% for predicting no change", "least_change_taken_as_resolved": "17%"}}}, "atoms_in_the_cell": {"Ge": 12, "O": 68, "Si": 22}, "density_g_per_cm3": 2.757, "youngs_modulus_gpa": 58.703, "mean_coordination": 4.0, "mean_bond_length_angstrom": 1.669, "formation_energy_ev_per_atom": -2.501, "static_dielectric_constant": 4.425, "refractive_index": 1.519, "bulk_modulus_gpa": 35.918, "shear_modulus_gpa": 23.909, "electronic_dielectric_constant": 2.279, "hse06_gap_between_levels_at_gamma_ev": 5.948, "failures": [], "structure_from_the_learned_potential": {"cubic_cell_side_angstrom": 11.64, "positions_angstrom": {"Ge": [[4.4, 7.957, 6.243], [7.578, 11.267, 10.777], [0.207, 4.109, 8.133], [2.877, 5.084, 6.889], [8.539, 5.345, 2.345], [10.978, 9.173, 11.539], [10.454, 11.523, 1.607], [2.052, 9.199, 10.648], [7.14, 1.407, 2.001], [10.278, 6.208, 6.809], [8.466, 9.403, 1.45], [7.234, 7.639, 6.632]], "O": [[10.913, 7.052, 8.181], [7.065, 9.046, 2.431], [4.179, 1.884, 4.399], [0.68, 2.659, 7.292], [3.729, 11.052, 3.733], [10.804, 8.925, 9.826], [9.891, 8.415, 1.062], [5.93, 11.028, 10.235], [7.889, 6.613, 1.355], [4.508, 8.678, 2.885], [0.022, 10.788, 2.604], [9.637, 6.049, 3.453], [0.885, 3.988, 0.958], [11.05, 0.883, 8.749], [6.598, 7.216, 8.218], [0.595, 9.211, 7.474], [3.2, 4.22, 5.426], [3.443, 4.058, 8.17], [11.091, 3.233, 3.118], [9.301, 4.056, 1.411], [11.322, 8.067, 3.32], [0.878, 0.094, 6.712], [4.717, 5.807, 9.653], [1.542, 1.879, 11.214], [7.134, 4.672, 3.145], [8.564, 2.002, 2.887], [7.035, 6.402, 10.634], [10.137, 10.652, 7.184], [0.024, 9.94, 5.04], [0.335, 3.904, 9.889], [6.231, 2.476, 7.392], [2.774, 4.249, 10.78], [11.28, 6.443, 5.407], [5.61, 11.326, 5.432], [5.043, 3.2, 9.915], [0.619, 5.56, 3.096], [3.668, 0.363, 11.014], [5.659, 5.216, 1.005], [0.994, 8.713, 0.345], [6.904, 4.62, 8.741], [8.733, 1.173, 7.363], [10.624, 10.88, 0.007], [7.688, 0.798, 0.448], [2.101, 3.289, 3.25], [7.878, 9.686, 11.473], [5.148, 10.388, 1.006], [1.928, 9.279, 3.15], [6.111, 0.5, 3.068], [8.978, 10.861, 2.311], [1.224, 5.335, 7.387], [3.556, 6.678, 7.039], [8.769, 11.299, 9.489], [7.372, 9.383, 6.422], [1.604, 8.006, 9.44], [4.549, 4.191, 3.189], [6.122, 2.754, 1.574], [10.542, 1.576, 1.263], [8.689, 6.764, 6.323], [4.884, 9.381, 7.184], [6.501, 11.458, 7.767], [3.776, 9.368, 10.691], [5.878, 7.249, 5.57], [5.585, 7.799, 0.675], [3.293, 8.71, 5.159], [1.44, 10.84, 10.397], [2.122, 1.104, 8.834], [10.27, 4.583, 7.495], [7.254, 1.872, 9.433]], "Si": [[6.509, 6.498, 0.502], [1.358, 3.499, 11.118], [9.679, 0.162, 8.245], [2.197, 0.641, 10.392], [9.857, 2.723, 2.185], [5.849, 4.19, 2.251], [7.206, 1.246, 7.877], [6.296, 6.037, 9.263], [3.392, 9.469, 3.738], [4.913, 0.433, 4.164], [11.144, 6.531, 3.792], [6.077, 10.374, 6.664], [3.501, 3.351, 4.093], [11.623, 10.384, 6.567], [0.791, 1.176, 7.908], [0.8, 4.014, 2.597], [5.585, 9.004, 1.745], [0.16, 8.276, 8.711], [3.938, 4.372, 9.678], [0.387, 9.509, 3.529], [4.636, 10.701, 11.134], [6.315, 3.127, 8.925]]}}, "structure_relaxed_by_dft": {"cubic_cell_side_angstrom": 11.579, "positions_angstrom": {"Ge": [[4.342, 7.942, 6.236], [7.558, 11.195, 10.716], [0.183, 4.053, 8.078], [2.849, 5.062, 6.871], [8.476, 5.333, 2.341], [10.934, 9.133, 11.45], [10.402, 11.49, 1.564], [2.06, 9.12, 10.563], [7.099, 1.374, 2.006], [10.201, 6.147, 6.76], [8.437, 9.326, 1.455], [7.17, 7.596, 6.549]], "O": [[10.805, 6.958, 8.171], [7.049, 8.986, 2.461], [4.159, 1.906, 4.365], [0.714, 2.63, 7.213], [3.665, 11.019, 3.709], [10.77, 8.896, 9.733], [9.862, 8.35, 1.034], [5.902, 10.977, 10.185], [7.848, 6.615, 1.354], [4.513, 8.642, 2.955], [0.063, 10.755, 2.522], [9.568, 6.017, 3.465], [0.824, 3.97, 0.952], [11.05, 0.885, 8.713], [6.515, 7.184, 8.128], [0.599, 9.054, 7.36], [3.18, 4.231, 5.392], [3.437, 4.019, 8.128], [10.997, 3.242, 3.133], [9.228, 4.051, 1.39], [11.22, 8.056, 3.294], [0.978, 0.034, 6.725], [4.683, 5.773, 9.627], [1.499, 1.838, 11.196], [7.069, 4.657, 3.133], [8.512, 1.99, 2.891], [7.006, 6.46, 10.558], [10.14, 10.594, 7.145], [0.052, 9.952, 4.968], [0.29, 3.838, 9.831], [6.228, 2.474, 7.36], [2.731, 4.199, 10.728], [11.235, 6.431, 5.386], [5.525, 11.286, 5.44], [5.023, 3.165, 9.882], [0.609, 5.561, 3.066], [3.641, 0.347, 11.021], [5.666, 5.161, 0.938], [1.007, 8.674, 0.339], [6.884, 4.612, 8.728], [8.746, 1.185, 7.325], [10.555, 10.841, 11.541], [7.665, 0.79, 0.45], [2.058, 3.273, 3.239], [7.82, 9.609, 11.423], [5.132, 10.335, 1.037], [1.921, 9.195, 3.088], [6.092, 0.458, 3.085], [8.947, 10.805, 2.295], [1.199, 5.31, 7.384], [3.508, 6.662, 7.041], [8.751, 11.231, 9.434], [7.323, 9.341, 6.341], [1.606, 7.904, 9.374], [4.481, 4.206, 3.124], [6.059, 2.707, 1.586], [10.483, 1.607, 1.235], [8.619, 6.705, 6.25], [4.86, 9.342, 7.196], [6.52, 11.4, 7.738], [3.783, 9.298, 10.637], [5.794, 7.226, 5.498], [5.522, 7.753, 0.717], [3.217, 8.725, 5.186], [1.449, 10.76, 10.269], [2.173, 1.155, 8.817], [10.187, 4.502, 7.411], [7.264, 1.872, 9.401]], "Si": [[6.476, 6.486, 0.486], [1.312, 3.456, 11.068], [9.681, 0.159, 8.208], [2.19, 0.63, 10.359], [9.784, 2.728, 2.179], [5.802, 4.166, 2.218], [7.218, 1.253, 7.837], [6.253, 6.033, 9.212], [3.351, 9.431, 3.74], [4.862, 0.441, 4.151], [11.075, 6.522, 3.773], [6.04, 10.333, 6.644], [3.466, 3.361, 4.058], [0.037, 10.302, 6.518], [0.855, 1.163, 7.87], [0.768, 4.008, 2.589], [5.564, 8.955, 1.789], [0.162, 8.175, 8.638], [3.911, 4.332, 9.646], [0.388, 9.48, 3.467], [4.624, 10.635, 11.101], [6.303, 3.115, 8.9]]}}, "run_times": ["melt and quench on the learned potential PET-MAD-S 1.6 (with VASP's single points, to correct its pressure), 4 runs (99 atoms): 6,201 to 7,591 s each on 4 vCPUs (AMD EPYC).", "r²SCAN+rVV10 relaxation in VASP, 6 runs (99 to 102 atoms): 519 to 1,653 s each on 16 vCPUs (AMD EPYC, Intel Xeon).", "r²SCAN response to a field in VASP, 4 runs (99 to 102 atoms): 1,410 to 2,679 s each on 16 vCPUs (AMD EPYC).", "r²SCAN+rVV10 force constants in VASP, 4 runs (99 to 102 atoms): 1,139 to 3,195 s each on 16 vCPUs (AMD EPYC, Intel Xeon).", "r²SCAN+rVV10 elastic constants in VASP, 6 runs (99 to 102 atoms): 1,441 to 4,283 s each on 16 vCPUs (AMD EPYC, Intel Xeon).", "HSE06 levels in VASP, 4 runs (99 to 102 atoms): 247 to 324 s each on 16 vCPUs (AMD EPYC).", "r²SCAN optical spectrum in VASP, 4 runs (99 to 102 atoms): 504 to 1,074 s each on 16 vCPUs (AMD EPYC).", "melt and quench on the learned potential PET-MAD-S 1.6, 2 runs (102 atoms): 4,844 to 5,424 s each on 4 vCPUs (Intel Xeon)."]}